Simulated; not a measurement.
{"subject": "Segregation of P in place of Si to the coincidence interface of C54 TiSi2(001) with Ti-terminated TiN(111)", "series": ["Guests in place of Si at the coincidence interface of C54 TiSi2(001) with Ti-terminated TiN(111), in which the guest changes", "P in place of Si at the interfaces of TiSi2 (C54), in which the other material or the faces that meet changes"], "method": "Plane-wave PAW r²SCAN, at a cutoff of 510 eV, with no spin–orbit coupling, zero-point energy or entropy. The periodic cell has 259 sites and one guest for every 1.38 nm² of the interface, 12.6 Å from its images. Its size is fixed, and its second interface, whose atoms are held, is 13.0 Å away across the TiSi2. The learned potential PET-MAD proposed forms at the interface from 113 starts. r²SCAN relaxed 8 of those forms, mostly the likeliest to be lowest. The perfect crystal, in a cell of 96 sites, was searched likewise. Throughout, the perfect crystal included, the guest replaces one Si atom. It may prefer another sort of site, which isn't compared here. A guest beside a vacancy wasn't tried, and a large one may lie lower there. Nor was it tried on the sites of the TiN or inside that, where it may lie lower. Relaxations ran to 0.015 eV/Å, looser than the program's default, on 4 k-points with a Gaussian smearing of 0.25 eV. Each energy is a single point on 19 k-points, at a smearing of 0.15 eV, with a search for lower electronic states, extrapolated to no smearing. In those the program solves a few k-points and interpolates to the rest, which isn't its default, and the search's trials take a coarser mesh. The other cells' meshes are about as dense. The other methods are such single points on r²SCAN's lowest structures, scaled to their own volume of TiSi2: PBEsol (480 eV, lengths × 0.996) and RPBE (480 eV, lengths × 1.0114). Neighbours are an element's atoms up to 1.25 times as far as its nearest. A Bader charge is left out where the program warned that the basins are ill-defined. A segregation energy is a form's energy less that of the guest's lowest form in the perfect crystal, so a negative one means that the interface binds it. Whether the guest would dissolve or precipitate isn't tested.", "known_errors": "In our tests on 6 cases at interfaces, twice the area moved the lowest segregation energy by 0.04 eV on average (8% of the mean size, and at most 0.11 eV), and the change in the work of separation by 0.07 eV on average (8% of the mean size, and at most 0.18 eV). Harder searches on other potentials found a form over 0.05 eV lower, in the bulk or at the interface, in none of 20 random cases, and on the faces in 4 of 20. None of those tests had a compound wire or SiO2. ", "lab_check": "Too few measurements could be compared to pass or fail our segregation energies at interfaces. Against the only one, a loosely measured enthalpy at Al's interface with Al₂O₃, r²SCAN bound the guest too weakly, by 57% of the measured size.", "clean_interface": {"method": "r²SCAN", "surface_cells_of_wire_and_partner": [7, 19], "angle_between_their_shortest_lattice_vectors_deg": 4.2, "wire_strain_percent": 0, "partner_principal_strains_percent": [-3.1, -3.6], "wire_thickness_A": 13.0, "partner_thickness_A": 9.7, "wire_atoms_in_a_full_layer": 21, "wire_atoms_added_at_the_interface": 0, "wires_outer_layers": [{"atoms": 21, "spacing_from_the_partners_first_layer_A": 2.31}], "pairs_across_the_interface": {"Si-N": {"shortest_A": 3.43}, "Si-Ti": {"shortest_A": 2.47, "within_3.25_A": {"pairs_per_nm2": 26.2, "mean_A": 2.76}}, "Ti-N": {"shortest_A": 3.65}, "Ti-Ti": {"shortest_A": 2.58, "within_3.84_A": {"pairs_per_nm2": 21.8, "mean_A": 3.21}}}, "work_of_separation_J_m2": 3.96, "work_of_parting_one_layer_within_the_wire_J_m2": 2.94, "doubts": ["Some of these results are doubtful; see the notes after them."], "found_by": "learned potentials' searches over translations and the number of the wire's formula units, with the lowest forms relaxed in r²SCAN. The orientation and termination were chosen, and the interface was kept sharp.", "notes_on_the_results": {"doubts": ["It has an electronic state 0.27 eV a cell below the one in which it was relaxed."]}}, "doubts": ["Some of these results are doubtful; see the notes after them."], "in_the_perfect_crystal": [{"form": "in place of Si", "r²SCAN": {"site_without_the_guest": {"neighbours": "5 Si at a mean 2.66 Å and 5 Ti at a mean 2.67 Å", "Voronoi_volume_A3": 13.9}, "guest_to_neighbours_A": {"Ti": [2.5, 2.5, 2.69, 2.69, 2.76], "Si": [2.53, 2.54, 2.66, 2.88, 2.88]}, "guest_Voronoi_volume_A3": 13.9, "largest_move_of_the_host_A": 0.07, "guest_Bader_charge_e": -1.16}}], "at_the_interface": [{"form": "in place of Si, 1.4 Å from the plane", "such_places_per_nm2": 0.73, "r²SCAN": {"site_without_the_guest": {"neighbours": "5 Si at a mean 2.76 Å and 5 Ti at a mean 2.60 Å", "Voronoi_volume_A3": 14.2}, "guest_to_neighbours_A": {"Si": [2.38, 2.79, 2.91], "Ti": [2.39, 2.43, 2.55, 2.57, 2.65]}, "guest_Voronoi_volume_A3": 13.9, "largest_move_of_the_host_A": 0.17, "segregation_energy_eV": -0.62}}, {"form": "in place of Si, 1.4 Å from the plane", "such_places_per_nm2": 0.73, "r²SCAN": {"site_without_the_guest": {"neighbours": "4 Si at a mean 2.64 Å and 5 Ti at a mean 2.62 Å", "Voronoi_volume_A3": 14.0}, "guest_to_neighbours_A": {"Ti": [2.39, 2.43, 2.59, 2.62, 2.7], "Si": [2.39, 2.72, 2.82]}, "guest_Voronoi_volume_A3": 13.9, "largest_move_of_the_host_A": 0.15, "segregation_energy_eV": -0.5}}, {"form": "in place of Si, 1.1 Å from the plane", "such_places_per_nm2": 0.73, "r²SCAN": {"site_without_the_guest": {"neighbours": "4 Si at a mean 2.83 Å, 7 Ti at a mean 2.70 Å and 2 N at a mean 3.85 Å", "Voronoi_volume_A3": 14.7}, "guest_to_neighbours_A": {"Ti": [2.54, 2.56, 2.58, 2.59, 2.65, 2.68, 2.84], "Si": [2.74, 2.88, 2.97, 3.11, 3.34, 3.36], "N": [3.38]}, "guest_Voronoi_volume_A3": 14.5, "largest_move_of_the_host_A": 0.16, "guest_Bader_charge_e": -1.45, "segregation_energy_eV": -0.24}}, {"form": "in place of Si, 3.3 Å from the plane", "such_places_per_nm2": 0.73, "r²SCAN": {"site_without_the_guest": {"neighbours": "5 Ti at a mean 2.65 Å and 7 Si at a mean 2.84 Å", "Voronoi_volume_A3": 14.2}, "guest_to_neighbours_A": {"Ti": [2.48, 2.49, 2.64, 2.67, 2.71], "Si": [2.56, 2.69, 2.78, 2.87, 2.92, 3.19]}, "guest_Voronoi_volume_A3": 14.2, "largest_move_of_the_host_A": 0.1, "guest_Bader_charge_e": -1.18, "segregation_energy_eV": -0.22}}, {"form": "in place of Si, 1.0 Å from the plane", "such_places_per_nm2": 0.73, "r²SCAN": {"site_without_the_guest": {"neighbours": "7 Ti at a mean 2.69 Å and 4 Si at a mean 2.81 Å", "Voronoi_volume_A3": 14.6}, "guest_to_neighbours_A": {"Ti": [2.52, 2.57, 2.58, 2.59, 2.64, 2.68, 2.75], "Si": [2.81, 2.89, 2.96, 3.02, 3.36, 3.41]}, "guest_Voronoi_volume_A3": 14.4, "largest_move_of_the_host_A": 0.16, "guest_Bader_charge_e": -1.52, "segregation_energy_eV": -0.21}}, {"form": "in place of Si, 3.4 Å from the plane (the tightest site)", "such_places_per_nm2": 0.73, "r²SCAN": {"site_without_the_guest": {"neighbours": "5 Si at a mean 2.61 Å and 5 Ti at a mean 2.67 Å", "Voronoi_volume_A3": 13.6}, "guest_to_neighbours_A": {"Si": [2.4, 2.55, 2.67, 2.83, 2.84], "Ti": [2.46, 2.48, 2.7, 2.73, 2.74]}, "guest_Voronoi_volume_A3": 13.6, "largest_move_of_the_host_A": 0.08, "guest_Bader_charge_e": -1.25, "segregation_energy_eV": -0.06}}, {"form": "in place of Si, 1.2 Å from the plane", "such_places_per_nm2": 0.73, "r²SCAN": {"site_without_the_guest": {"neighbours": "6 Ti at a mean 2.75 Å and 5 Si at a mean 2.78 Å", "Voronoi_volume_A3": 14.9}, "guest_to_neighbours_A": {"Ti": [2.44, 2.46, 2.6, 2.78, 2.82], "Si": [2.55, 2.75, 2.76, 3.04]}, "guest_Voronoi_volume_A3": 14.9, "largest_move_of_the_host_A": 0.28, "guest_Bader_charge_e": -1.29, "segregation_energy_eV": -0.05}}, {"form": "in place of Si, 1.0 Å from the plane (the roomiest site)", "such_places_per_nm2": 0.73, "r²SCAN": {"site_without_the_guest": {"neighbours": "7 Ti at a mean 2.76 Å, 4 Si at a mean 2.81 Å and 3 N at a mean 3.95 Å", "Voronoi_volume_A3": 15.2}, "guest_to_neighbours_A": {"Ti": [2.47, 2.55, 2.65, 2.69, 2.75, 2.9, 2.93], "Si": [2.65, 2.86, 2.99, 3.07]}, "guest_Voronoi_volume_A3": 15.1, "largest_move_of_the_host_A": 0.11, "guest_Bader_charge_e": -1.36, "segregation_energy_eV": -0.02}}], "lowest_form": {"segregation_energy_eV": {"r²SCAN": -0.62, "PBEsol": -0.53, "RPBE": -0.57}, "agreement": "The methods agree on the sign. In r²SCAN, PBEsol and RPBE the interface binds the guest. They span 0.09 eV, or 15% of the largest."}, "cohesion": {"method": "The cell is parted between its two materials by 13 Å of vacuum, with a dipole correction, and relaxed. The change in the work of separation is the guest's energy on the faces less that in its lowest form at the interface (Rice and Wang's measure), so a positive one strengthens it and a negative one embrittles it. This is ideal brittle parting, with no plasticity, and it matters only as far as the guest gathers there. r²SCAN relaxed 4 of the potential's forms on the faces. The two materials stay joined at the cell's second interface.", "lab_check": "This sort missed its lab check, of the sign of a guest's effect on adhesion. With the guest in the lowest form that counted on either face, r²SCAN (in some cases r²SCAN+rVV10) had the right sign in 12 of 13 cases where it lowers a measured adhesion, and in 6 of 11 where it raises one (3 of 11 before we found values on oxides' faces unsound, and stopped counting them). With the guest kept on the wire's face those were 9 of 13 and 9 of 11. Most of the measurements are loose, and a bare face can be far more reactive than a real one.", "doubts": ["Some of these results are doubtful; see the notes after them."], "with_the_guest_on_the_face_of_the_wire": {"form": "in place of Si, 0.5 Å beyond the outermost plane of the face of TiSi2", "r²SCAN": {"site_without_the_guest": {"neighbours": "4 Ti at a mean 2.71 Å and 4 Si at a mean 2.62 Å"}, "guest_off_that_site_A": 0.98, "guest_to_neighbours_A": {"Si": [2.22], "Ti": [2.47, 2.48, 2.61]}, "largest_move_of_the_host_A": 0.58, "guest_Bader_charge_e": -1.43, "change_in_work_function_eV": 0.18, "segregation_energy_eV": -0.56}, "change_in_work_of_separation_eV_per_guest": {"r²SCAN": 0.05, "PBEsol": 0.42, "RPBE": 0.01}, "at_this_coverage": {"r²SCAN": {"J_m2": 0.01, "percent_of_the_clean_work": 0.1}}, "agreement": "In PBEsol it raises the work of this parting, which isn't the easiest. In r²SCAN and RPBE the value is within 0.05 eV of zero. They span 0.41 eV, or 98% of the largest."}, "with_the_guest_on_the_face_of_the_other_material": {"form": "1.8 Å beyond the outermost plane of the face of TiN, with one Si site left empty on the other face", "r²SCAN": {"site_without_the_guest": {"neighbours": "3 Si at a mean 2.63 Å and 4 Ti at a mean 2.69 Å"}, "guest_to_neighbours_A": {"Ti": [2.39, 2.39, 2.55]}, "largest_move_of_the_host_A": 0.34, "guest_Bader_charge_e": -1.32, "change_in_work_function_eV": 0.16, "segregation_energy_eV": -1.13}, "change_in_work_of_separation_eV_per_guest": {"r²SCAN": -0.52, "PBEsol": -0.13, "RPBE": -0.63}, "at_this_coverage": {"r²SCAN": {"J_m2": -0.06, "percent_of_the_clean_work": -1.5}}, "agreement": "The methods agree on the sign. In r²SCAN, PBEsol and RPBE it lowers the work of separation of the interface. They span 0.50 eV, or 79% of the largest."}, "notes_on_the_results": {"doubts": ["In r²SCAN, PBEsol and RPBE, on the faces, the cell without the guest is magnetic, and the guest can change its moments.", "The clean TiSi2 parts more easily within itself, so this isn't where the joint would break, and its own atoms may also gain by staying on the other face."]}}, "structure": {"about": "The lowest form at the interface, relaxed in r²SCAN, in Å, from the guest outwards. The interface is normal to z.", "cell": [[11.873, 4.132, 0.0], [2.315, 12.397, 0.0], [-0.488, -0.307, 22.745]], "atoms": "P 0.00 0.00 0.00; Si -1.09 0.79 -1.96; Ti 1.29 -0.64 -1.91; Ti -0.24 0.05 2.41; Ti -0.01 -2.54 0.18; Ti 2.20 1.31 0.15; Ti -2.23 1.42 0.18; Si -2.47 -1.24 0.42; Si 2.47 -1.49 0.40; Si -1.19 -2.02 -1.94; Si 0.03 3.05 0.46; Si 1.24 2.16 -1.99; Ti 2.73 -0.15 2.57; Ti 1.09 -2.55 2.62; Ti 1.42 2.50 2.58; Ti -1.84 -2.38 2.57; Ti -3.48 -0.62 -1.85; N 1.17 -0.87 3.72; Ti -1.48 2.68 2.62; Si 1.36 -3.37 -1.82; Ti -3.09 0.25 2.63; N -0.08 1.71 3.73; Ti -1.09 3.51 -1.86; Si 3.65 0.80 -1.87; N -1.69 -0.68 3.76; Ti -1.08 -0.62 -4.04; Si 1.32 0.77 -4.05; Si -3.46 2.12 -1.96; Si 4.51 0.27 0.43; Si 3.65 -1.99 -1.88; Si -2.25 -3.98 0.42; Si -4.62 0.06 0.41; Si 2.48 3.97 0.30; Si -2.33 4.05 0.41; Si 1.27 -2.04 -4.03; Si -1.12 2.16 -4.07; Si 2.74 -4.04 0.37; N 2.79 1.51 3.77; N -0.44 -3.27 3.79; Si -3.42 -3.37 -1.82; Ti -1.03 -4.75 -1.78; N -2.99 1.94 3.76; Ti 1.28 0.77 4.96; Ti -0.33 -1.60 4.98; Ti -1.58 1.00 4.97; Si -1.01 -3.38 -3.98; Si -3.43 0.75 -4.03; Si 1.35 4.90 -1.85; Si -4.62 2.86 0.01; Ti 4.29 2.16 2.54; Ti 3.89 -2.78 2.59; Ti 3.67 3.53 -1.93; Si 0.44 -5.45 0.41; Ti 3.68 -0.61 -4.03; Ti 1.28 3.55 -4.05; Ti -4.75 -2.84 0.23; Ti -0.65 -4.90 2.61; N 4.07 -1.11 3.76; Ti 5.00 -2.67 0.16; Si -3.50 -2.03 -3.99; N 2.43 -3.52 3.79; Ti 0.12 5.03 2.73; Ti 0.18 5.75 0.24; Ti -4.34 2.88 2.47; Si 4.93 3.00 0.25; Ti -4.69 -2.09 2.71; N 1.55 4.12 3.78; Si 3.64 2.13 -4.04; Ti 2.55 -1.84 5.00; N -3.32 -3.06 3.81; N -1.39 4.33 3.80; N -4.60 -0.43 3.82; Ti 0.03 3.39 5.01; Ti -3.21 -1.38 5.03; N -0.21 0.05 6.27; Si 0.15 -1.28 -6.14; Ti 3.00 4.93 2.55; Ti 1.34 -4.74 -4.00; Ti 0.11 1.47 -6.17; Ti -3.44 -4.73 2.59; Ti -3.47 3.53 -4.08; Si 3.75 -3.32 -4.07; Si -1.05 4.93 -4.03; Ti 4.18 0.56 4.99; Si -2.29 0.08 -6.15; Ti 2.90 3.18 5.00; Si 5.96 2.12 -1.86; Ti 0.93 -4.22 5.01; Si 2.46 0.05 -6.15; Ti -1.95 -4.00 5.02; Ti -2.87 3.60 4.98; N 2.66 -0.16 6.26; Ti -4.49 1.21 4.99; N 1.05 -2.55 6.28; N 1.40 2.44 6.27; N 5.67 1.28 3.78; N 4.38 3.88 3.74; N -1.82 -2.34 6.29; N -1.49 2.66 6.26; N -3.10 0.27 6.28; Ti -2.26 -2.69 -6.11; Ti -3.43 -4.75 -4.00; N -2.08 -5.68 3.83; Si -4.57 -5.52 0.39; Ti 2.49 -2.68 -6.18; Si -2.23 2.87 -6.20; Si 2.51 2.84 -6.15; Si -3.46 -6.16 -1.84; Si 3.69 4.92 -4.04; Si 0.09 -4.11 -6.12; Si -1.09 -6.13 -3.99; Si 3.63 6.24 -1.87; Ti 4.93 5.63 0.18; Si 0.04 4.21 -6.20; Ti 3.80 -4.46 4.97; Ti 1.17 -0.88 7.57; Ti -0.10 1.72 7.53; Ti -5.85 -4.75 -1.78; Si -4.60 -1.31 -6.13; Ti -1.70 -0.67 7.56; Si -5.77 -3.38 -3.99; Ti 1.64 5.78 5.03; Ti -4.64 1.46 -6.14; Ti 5.87 4.57 2.58; N 3.93 -2.78 6.26; N 4.27 2.23 6.28; Ti -4.83 -3.79 5.01; Ti 4.87 1.42 -6.14; Si 4.92 -1.30 -6.20; N -0.57 -4.94 6.30; Ti 6.04 3.49 -4.02; Si 6.08 4.91 -1.93; N 0.14 5.06 6.29; N -4.71 -2.12 6.29; Ti -6.23 -4.55 2.59; N 3.10 6.53 3.80; N -4.38 2.88 6.26; Ti 2.78 1.49 7.56; Ti 5.77 2.96 5.02; Si 0.06 0.05 -8.26; Ti -0.44 -3.27 7.59; N -4.92 -5.46 3.81; Ti -2.99 1.92 7.52; N 3.02 4.83 6.29; Si -2.20 -5.43 -6.17; N -3.44 -4.72 6.29; Ti 4.03 -1.10 7.53; Si -2.26 -1.29 -8.22; Ti 0.15 -2.71 -8.22; Ti 2.43 -3.50 7.55; Ti 2.46 5.59 -6.16; Ti 4.51 5.55 4.99; Ti 1.50 4.11 7.56; Ti 2.48 1.45 -8.26; Si -4.67 -4.10 -6.16; Ti -2.25 1.45 -8.34; Si 2.52 -1.27 -8.31; Ti -1.37 4.33 7.53; Si 0.17 2.85 -8.34; Ti -3.33 -3.06 7.58; Si 4.84 -4.06 -6.21; Si 4.83 4.19 -6.14; Ti -3.57 -6.40 5.03; Ti -4.61 -0.46 7.59; Ti 4.58 7.21 2.59; N -1.60 0.97 8.74; N 1.29 0.80 8.81; N -0.33 -1.60 8.83; Ti -5.05 -7.08 2.56; N 2.58 -1.86 8.76; Si -5.84 -6.13 -4.02; N 0.01 3.40 8.77; Si -4.63 0.05 -8.23; N 6.01 6.28 3.73; N -3.21 -1.40 8.80; Si -2.31 -4.04 -8.25; Si 6.00 6.26 -4.04; Ti 4.39 3.90 7.59; Si 2.47 -4.06 -8.34; Si 2.47 4.17 -8.30; Si 4.80 0.07 -8.34; Si -2.32 4.20 -8.36; Si -5.72 -7.52 -1.94; Ti -2.06 -5.67 7.58; N 4.13 0.55 8.78; N 2.89 3.16 8.78; N 0.93 -4.21 8.77; N 5.89 4.62 6.29; N -1.94 -4.00 8.82; N -2.88 3.60 8.74; Si -4.59 2.80 -8.29; Ti -4.63 -2.68 -8.32; Si 0.19 -5.44 -8.32; N -4.49 1.23 8.79; Ti 6.01 7.68 -1.96; N -6.33 -4.52 6.26; Ti -0.20 0.10 9.98; Si 4.92 2.83 -8.24; Ti 4.86 -2.68 -8.41; Ti 0.12 5.59 -8.41; Ti -6.22 -2.84 7.54; Ti -6.45 -6.19 4.98; Ti -1.50 2.64 9.83; Ti -4.61 -6.81 -6.19; Ti 1.10 -2.54 9.97; Ti 2.67 -0.26 10.01; Ti -3.11 0.29 9.93; Ti 1.38 2.52 10.01; Ti 3.13 6.51 7.56; Si -1.11 -2.04 -10.19; Ti 1.21 -0.66 -10.37; Si 4.87 7.01 -6.14; Ti -1.86 -2.34 10.08; Ti -4.94 -5.45 7.53; N 3.80 -4.46 8.76; N 4.63 7.22 6.28; N 1.61 5.78 8.80; N -4.81 -3.79 8.75; Si -1.11 0.80 -10.60; Si 1.25 1.98 -10.45; N -5.07 -7.13 6.26; N -6.57 -7.86 3.74; Ti -3.45 -0.60 -10.36; N 5.76 2.96 8.82; Si -4.58 -5.41 -8.35; Ti 4.25 2.17 9.99; Ti 4.83 5.61 -8.24; Ti 4.01 -2.82 9.94; Ti -1.03 3.65 -10.43; Si 3.70 0.96 -10.46; Ti -0.53 -4.95 9.97; Si 1.13 -3.42 -10.55; Ti 0.04 5.09 9.95; Ti -4.71 -2.14 9.95; Ti -4.35 2.93 9.99; Si 3.42 -1.91 -10.59; Si -3.40 2.04 -10.58; N 4.50 5.54 8.83; N -3.59 -6.39 8.74; Ti -1.16 -4.76 -10.35; Ti 2.94 4.81 9.98; Ti 6.00 6.28 7.57; Si -3.42 -3.24 -10.58; Ti 3.83 3.59 -10.35; Ti -3.46 -4.78 10.00; Si 1.59 4.75 -10.61; Si 6.11 2.04 -10.60; N -6.44 -6.18 8.73; Ti -6.32 -4.49 9.82; Ti 5.93 4.62 10.09; Si -3.46 -6.06 -10.58; Ti -6.56 -7.86 7.53; Si 6.11 4.98 -10.20; Si 3.79 6.39 -10.57; Ti -5.87 -4.86 -10.43; Ti 4.58 7.21 9.93; Ti -5.07 -7.13 9.97; Si -5.77 -7.55 -10.61; Ti 6.14 7.65 -10.38"}, "notes_on_the_results": {"doubts": ["In r²SCAN, at the interface, the final single point has forces of up to 0.42 eV/Å, so the form may lie somewhat lower.", "In r²SCAN, PBEsol and RPBE, at the interface, the cell without the guest is magnetic, which may be an artefact."]}, "run_times": ["relaxations with the learned potential PET-MAD, which propose the guest's sites, 3 runs (96 to 259 atoms): 114 to 1,490 s each on 16 vCPUs (AMD EPYC).", "r²SCAN relaxation, 2 runs (96 atoms): 71 to 77 s each on 8 vCPUs (AMD EPYC).", "r²SCAN single point, with a search for lower electronic states, in the DFT code, 2 runs (96 atoms): 318 to 2,647 s each on 8 vCPUs (AMD EPYC, Intel Xeon).", "PBEsol stresses of the perfect crystal, for its lattice, in the DFT code (6 atoms): 76 s on 16 vCPUs (AMD EPYC).", "PBEsol single point, with a search for lower electronic states, in the DFT code, 2 runs (96 atoms): 182 to 624 s each on 8 vCPUs (AMD EPYC, Intel Xeon).", "RPBE stresses of the perfect crystal, for its lattice, in the DFT code (6 atoms): 59 s on 16 vCPUs (AMD EPYC).", "RPBE single point, with a search for lower electronic states, in the DFT code, 2 runs (96 atoms): 148 to 150 s each on 8 vCPUs (AMD EPYC).", "r²SCAN relaxation, 2 runs (259 atoms): 18 to 73 s each on one H200.", "r²SCAN relaxation, 9 runs (259 atoms): 297 to 663 s each on 16 vCPUs (AMD EPYC, Intel Xeon).", "r²SCAN single point, with a search for lower electronic states, in the DFT code, 2 runs (259 atoms): 107 to 141 s each on one H200.", "r²SCAN single point, with a search for lower electronic states, in the DFT code, 8 runs (259 atoms): 1,694 to 4,817 s each on 32 vCPUs (AMD EPYC, Intel Xeon).", "PBEsol single point, with a search for lower electronic states, in the DFT code, 3 runs (259 atoms): 92 to 195 s each on one H100.", "PBEsol single point, with a search for lower electronic states, in the DFT code, 2 runs (259 atoms): 117 to 216 s each on one H200.", "RPBE single point, with a search for lower electronic states, in the DFT code, 3 runs (259 atoms): 56 to 89 s each on one H100.", "RPBE single point, with a search for lower electronic states, in the DFT code, 2 runs (259 atoms): 80 to 159 s each on one H200.", "r²SCAN relaxation, 7 runs (259 atoms): 71 to 178 s each on one H100.", "r²SCAN single point, with a search for lower electronic states, in the DFT code, 2 runs (259 atoms): 104 to 132 s each on one H100."]}